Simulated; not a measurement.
{"formula": "La2AgAu3In4", "space_group": "P-4m2", "property": "plasma frequency and Fermi velocity", "method": {"name": "r²SCAN", "program": "The DFT code and BoltzTraP2 26.3.1", "known_error": "In our tests on 28 metals, its plasma frequencies missed the measured ones by 13% in the median and were mostly too high, most of all in the magnets Fe and FeSn, at 1.7 and 2.6 times the measured."}, "notes": ["BoltzTraP2 interpolated the bands from 544 irreducible k-points. The sums over the Fermi surface are at 300 K, without spin–orbit coupling. The plasma frequency is Drude's, unscreened. All electrons are taken to have one mean free path λ, which isn't calculated. Correlations that make electrons heavier are left out."], "structure": {"cell": {"a": 4.587, "c": 11.493}, "sites": [["La", "2g", 0, 0.5, 0.2473], ["Ag", "1a", 0, 0, 0], ["Au", "1b", 0.5, 0.5, 0], ["Au", "2g", 0, 0.5, 0.6378], ["In", "1c", 0.5, 0.5, 0.5], ["In", "1d", 0, 0, 0.5], ["In", "2g", 0, 0.5, 0.8695]], "relaxed_in": "r²SCAN", "starting_structure": "a calculated one from the Alexandria database"}, "values": {"plasma_frequency_eV": 4.67, "rms_fermi_velocity_1e5_m_per_s": 6.07, "resistivity_times_mean_free_path_1e-16_ohm_m2": 14.8, "lowest_plasma_frequency_eV": 4.15, "highest_plasma_frequency_eV": 4.91, "resistivity_times_mean_free_path_along_best_axis_1e-16_ohm_m2": 13.1, "resistivity_times_mean_free_path_along_worst_axis_1e-16_ohm_m2": 20.3}, "ground_state": {"method": "r²SCAN", "program": "dft", "energy_above_hull_meV_per_atom": 28, "magnetic_order": "none"}, "notes_on_the_results": {"notes": ["The plasma frequency is 4.91 eV in the ab plane and 4.15 along c, with a root mean square of 4.67. On their own k-mesh, these sums have 0.55 states per eV and atom at the Fermi level.", "The resistivity times λ is 13.1 × 10⁻¹⁶ Ω m² in the ab plane and 20.3 along c, with a harmonic mean of 14.8."]}, "run_times": {"this_property": ["r²SCAN single point with band energies (10 atoms, 196 k-points, bands at 40 k-points): 29 s on 4 vCPUs (AMD EPYC).", "r²SCAN single point with band energies, 6 runs (10 atoms, 196 k-points): from 14 s (bands at 92 k-points) to 44 s (bands at 320 k-points) on 16 vCPUs (AMD EPYC), summing to 3.1 min.", "BoltzTraP2, band interpolation and Boltzmann transport, 4 runs (10 atoms, 7 bands): from 9 s (40 irreducible k-points) to 14 s (544 irreducible k-points) on 4 vCPUs (Intel Xeon), summing to 42 s.", "Together these used 54 vCPU-minutes."]}}